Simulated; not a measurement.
{"formula": "Rb3NpO4(OH)2·3H2O", "space_group": "C2/c", "property": "refractive index and optical absorption", "method": {"name": "r²SCAN with spin–orbit coupling, by independent particles, with the shift that would give HSE06's gap without the coupling, and without excitons, local fields or phonons", "program": "dft", "known_error": "In our tests it missed 15 measured gaps of compounds of Tl, Pb or Bi by 0.4 eV on average, mostly too low, and eight refractive indices were 4% too high."}, "notes": ["Each transition is smeared by 0.1 eV, which limits how well an onset is placed.", "The remaining notes are on the crystal's structure and ground state.", "Where empty 5f levels set the gap, that in r²SCAN can be far narrower than a hybrid functional's, and we haven't tested it against measurement.", "With spin–orbit coupling a gap in r²SCAN is usually too narrow, so it needn't be nearer the real one than the gap without."], "caution": "Some of these results are doubtful; see the notes after them.", "structure": {"cell": {"a": 12.204, "b": 11.001, "c": 7.824, "beta": 92.11}, "sites": [["Rb", "4e", 0, 0.0612, 0.25], ["Rb", "8f", 0.2, 0.4081, 0.4575], ["Np", "4c", 0.25, 0.25, 0], ["O", "4e", 0, 0.5126, 0.25], ["O", "8f", 0.0744, 0.3458, 0.9959], ["O", "8f", 0.0766, 0.1764, 0.5715], ["O", "8f", 0.1872, 0.117, 0.876], ["O", "8f", 0.2211, 0.1745, 0.2079], ["H", "8f", 0.0179, 0.2388, 0.5568], ["H", "8f", 0.0299, 0.4313, 0.842], ["H", "8f", 0.0561, 0.3896, 0.0987], ["H", "8f", 0.1028, 0.1764, 0.6909]], "relaxed_in": "r²SCAN", "starting_structure": "a calculated one from the Materials Project"}, "values": {"refractive_index_at_long_wavelengths": 1.65, "electronic_permittivity": 2.73, "refractive_index_at_589_nm": 1.68, "refractive_index_at_589_nm_by_polarisation": {"at 7° from a": 1.59, "along b": 1.69, "nearly perpendicular to the ab plane": 1.74}, "birefringence_at_long_wavelengths": 0.139, "birefringence_at_589_nm": 0.15, "abbe_number": 36, "onset_of_direct_absorption_at_1_per_μm_eV": 3.86, "onset_above_band_gap_eV": 0.4, "onset_of_direct_absorption_at_10_per_μm_eV": 4.8, "direct_absorption_at_589_nm_per_μm": 0, "efficiency_of_an_ideal_solar_cell_0.5_μm_thick_by_direct_absorption_percent": 0.3}, "ground_state": {"method": "r²SCAN", "program": "dft", "energy_above_hull_meV_per_atom": 0, "magnetic_order": "none"}, "notes_on_the_results": {"notes": ["Every transition is moved up by 1.92 eV, which without the coupling would make the least direct gap 3.83 eV, as in HSE06. The coupling narrows r²SCAN's least direct gap by 0.35 eV, to 1.56 eV, which the shift makes 3.47 eV. It narrows r²SCAN's band gap by 0.36 eV, and the same change turns the 3.83 eV in HSE06 into 3.47 eV.", "Direct absorption that is under 1 per μm, but can still matter in a thick piece, begins at the least direct gap of 3.47 eV.", "Some polarisation reaches 1 per μm at 3.85 eV, and at 3.93 eV all of them do, a spread of 0.08 eV. The first polarisation lies nearly perpendicular to the ab plane and the last at 5° from a, 89° apart.", "Up to 10 eV, the mean ε₂, smoothed, has 6 peaks, of which the lowest in energy and the most prominent are 0.36 at 4.0 eV, 1.2 at 5.1 eV, 2.3 at 8.0 eV and 2.2 at 9.2 eV.", "Without the coupling, by the same functional and shift, absorption would reach 1 per μm at 4.64 eV, which is 0.81 eV above its band gap of 3.83 eV; the spread between polarisations would be 0.09 eV; the index at 589 nm would be 1.68; the Abbe number would be 37.8; a film's efficiency would be 0.0%.", "With an empty 5f shell, the real absorption can begin far under HSE06's gap. UO₃'s begins about 1 eV under it (Wei et al., Chem. Sci. 16, 6744, 2025), and uranyl salts absorb from 2.5 eV (Skrodzki et al., Sci. Rep. 8, 11629, 2018), though our HSE06 gives UO₂F₂ a gap of 5.0 eV. The shift exceeds the unshifted direct gap with the coupling, so the strength of the absorption near the edge is uncertain. r²SCAN misplaces the f levels of Np, so the transitions from or to them are unreliable."]}, "run_times": {"this_property": ["r²SCAN single point (42 atoms, 16 k-points): 29 s on 4 vCPUs (AMD EPYC).", "HSE06 single point (42 atoms, 16 k-points): 3.9 min on 16 vCPUs (AMD EPYC).", "r²SCAN+SOC single point with band energies (42 atoms, 16 k-points, with a search for the band edges over many further k-points): 18 min on 16 vCPUs (AMD EPYC).", "r²SCAN+SOC single point with independent-particle optics (42 atoms, 50 k-points, 400-point k-mesh for the optics, 282 empty bands): 59 min on 32 vCPUs (AMD EPYC).", "r²SCAN single point with independent-particle optics, 2 runs (42 atoms, 141 empty bands): 5.0 min (36 k-points) and 6.4 min (50 k-points, 400-point k-mesh for the optics) on 16 vCPUs (AMD EPYC).", "Together these used 40 vCPU-hours."]}}